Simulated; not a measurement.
{"material": "amorphous Al₆₃Si₃₂Ti₅ oxide", "nominal_atomic_percent": {"Al": 23.46, "O": 62.76, "Si": 11.92, "Ti": 1.86}, "how_its_cells_were_made": "The learned potential PET-MAD-S 1.6 cooled 6 melts of about 102 atoms (starting temperature 3500 to 4200 K) at 78 to 93 K/ps, with its pressure corrected to DFT's, to 45% of their starting temperature, and then to 300 K in a few ps. VASP, in r²SCAN+rVV10 without spin, then relaxed each glass's atoms and volume at 0 K. Springs kept the hot anions from pairing. So fast a quench leaves more disorder than a real glass has, and the composition may really crystallise or unmix.", "cells": 6, "density": {"method": "The volume that VASP's r²SCAN+rVV10 gave after the learned potential's quench.", "known_error": "It was 4% from the measured density (root mean square) in 45 oxide glasses and dense films.", "g_per_cm3": 2.84}, "thermal_conductivity": {"method": "Calculated by the harmonic theory of Allen and Feldman, in r²SCAN+rVV10 without spin, by our plane-wave PAW DFT code. That relaxed each cell's atoms again at its volume, to 0.003 eV/Å, and found its force constants by perturbation theory, at 500 eV and Γ. They were interpolated to 4×4×4 wavevectors, with the long-ranged forces of the Born charges. A mode's diffusivity sums its couplings to the others by the heat flux, and we gave that sum's delta function a Gaussian's standard deviation of 1.5 meV, which is four spacings of the lower half of the modes. The modes have Bose–Einstein statistics, and the structure is frozen at every temperature. Anharmonicity, the long free paths of sound waves, any electrons' heat and a film's interfaces are left out.", "known_error": "It usually reads low, and it failed its check on films. For about 55 bulk oxide glasses at room temperature, it gave a median 0.8 of the measured value, and 0.65 to 1.1 for eight in ten. About a quarter of those were measured as diffusivities, which we multiplied by our own heat capacities. For 19 oxide and nitride films the median was 0.8 too, but that range was 0.5 to 1.6, and it predicted the changes between one laboratory's films no better than assuming none. In–Zn and In–Ga–Zn oxides read 0.45 to 0.75, and no oxide of Hf or Zr could be checked. Other temperatures are nearly unchecked, and the cold values can be much lower still, as Si₃N₄'s was at 100 K.", "numerical_tests": "In tests on three to fourteen oxide cells each, other k-points, a higher cutoff or HSE06 moved the value at 300 K by under 2%. Twice the atoms moved Al₂O₃'s by 2%, and SiO₂'s by −1 ± 8%. VASP's force constants, with our own sum, agreed within 3% in two cells.", "at_300_k_w_per_m_k": 1.13, "its_standard_error_over_the_cells": 0.02, "by_cell_at_300_k_w_per_m_k": {"1": 1.14, "2": 1.06, "3": 1.16, "4": 1.13, "5": 1.13, "6": 1.17}, "thermal_diffusivity_at_300_k_mm2_per_s": 0.523, "by_temperature_w_per_m_k": {"100 K": 0.48, "150 K": 0.722, "200 K": 0.901, "250 K": 1.03, "300 K": 1.13, "400 K": 1.26, "500 K": 1.34, "600 K": 1.39}}, "minimum_thermal_conductivity": {"method": "Cahill and Pohl's formula, for comparison, with the speeds of sound from Voigt's averages of VASP's r²SCAN+rVV10 elastic constants. For those a learned potential proposed how the ions follow a strain.", "known_error": "For about 75 oxides and nitrides, the value at 300 K was a median 1.0 times the measured one, and 0.7 to 1.6 for eight in ten. Such cells' Young's moduli average about a fifth under the measured ones, so the speeds are probably a tenth low.", "longitudinal_and_transverse_speeds_km_per_s": [6.89, 3.84], "at_300_k_w_per_m_k": 1.3, "at_high_temperature_w_per_m_k": 1.5}, "thermodynamics": {"method": "Our harmonic sums over the same r²SCAN+rVV10 modes of our DFT code, at constant volume.", "known_error": "They weren't checked against measurements. They leave out anharmonicity, expansion, the glass transition and the configurational entropy.", "heat_capacity_j_per_g_k": {"100 K": 0.241, "150 K": 0.404, "200 K": 0.547, "250 K": 0.665, "300 K": 0.761, "400 K": 0.898, "500 K": 0.986, "600 K": 1.04}, "vibrational_entropy_at_300_k_j_per_k_and_mole_of_atoms": 13.7, "zero_point_energy_mev_per_atom": 95.0}, "vibrations": {"method": "Our sums over the same harmonic r²SCAN+rVV10 modes and Allen–Feldman diffusivities of our DFT code, with the cells pooled. A participation ratio is 1 where all atoms share a mode's energy equally.", "known_error": "They weren't checked against measurements. In four cells of various glasses, VASP's wavenumbers agreed within about 5 cm⁻¹ (root mean square). So small a cell describes the lowest band poorly, and overstates a localised mode's participation ratio.", "columns": ["per cent of the modes", "their mean diffusivity in mm²/s", "per cent of the conductivity at 300 K", "their mean participation ratio at Γ", "per cent of the infrared intensity at Γ, by the Born charges of every cell"], "by_wavenumber_per_cm": {"0 to 100": [3.7, 1.019, 11.5, 0.34, 0.3], "100 to 200": [11.5, 0.715, 23.9, 0.49, 1.4], "200 to 300": [13.9, 0.604, 22.6, 0.47, 3.5], "300 to 400": [13.8, 0.506, 16.9, 0.48, 8.0], "400 to 500": [11.3, 0.416, 9.9, 0.45, 9.8], "500 to 600": [9.8, 0.369, 6.4, 0.39, 10.1], "600 to 700": [8.9, 0.318, 4.1, 0.34, 12.9], "700 to 800": [8.0, 0.247, 2.3, 0.3, 13.5], "800 to 900": [6.1, 0.213, 1.2, 0.18, 13.4], "900 to 1000": [5.0, 0.157, 0.5, 0.12, 8.9], "1000 to 1100": [4.9, 0.177, 0.4, 0.11, 11.0], "1100 to 1200": [2.7, 0.197, 0.2, 0.07, 6.5], "1200 to 1300": [0.3, 0.15, 0.0, 0.02, 0.6]}}, "dielectric_response": {"method": "Perturbation theory in r²SCAN+rVV10 by our DFT code, on a shifted 2×2×2 mesh, with the ions' part from the harmonic modes at Γ. One soft mode can dominate that part in a cell, so these are medians over every cell.", "known_error": "These weren't themselves checked against measurements. In 356 oxide cells both constants were a median 2% above those of a method in VASP, whose static constant erred by about 25% against measured oxides. That one was 1.6 to 1.8 times too high for five of nine films with much La or Zr, and only 0.4 to 0.6 of the four highest measured constants, those of Nb₂O₅, SrTa₂O₆, LaLuO₃ and a bismuth borate.", "electronic_dielectric_constant": 2.67, "static_dielectric_constant": 7.14, "mean_born_charges_e": {"Al": 2.77, "O": -1.77, "Si": 3.23, "Ti": 3.91}}, "run_times": ["r²SCAN+rVV10 relaxation, perturbation theory with a field and Allen–Feldman sums in our DFT code, 6 runs (102 atoms): 284 to 446 s each on 16 vCPUs (AMD EPYC)."]}